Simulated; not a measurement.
{"material": "Pm-3m TmMg(100) on I4/mcm Ta₂Ni(211)", "family": "joints between two conductors", "design": {"substrate": "Ta2Ni", "film": "TmMg", "fit": 1}, "method": "One abrupt interface between two stoichiometric slabs in vacuum, at 0 K, with the film strained to the substrate. Indices are on the axes of each space group's standard setting. Each crystal was relaxed beforehand in r²SCAN+rVV10 in VASP. The learned potential PET-MAD ranked its faces and endings, and with D3 chose the arrangement, and but for magnetic metals and some other magnets set the film's thinning and inner displacements and each slab's far face, which DFT holds as they are. r²SCAN+rVV10 in our DFT code (PAW, 480 eV, dipole correction) relaxed up to 6 Å on each side of the interface, and the same atoms of each slab alone, for up to three pairs of endings. The values are those of the pair with the highest work of separation less the cost of its two cuts, which is the potential's less what the bare slabs gain in DFT.", "check_against_measurements": {"summary": "The works were compared with published values for 30 pairs. The 6 pairs of solid elements, whose values rest on estimated surface energies, were 0.27 J/m² off (root mean square), but the 24 of a metal on a carbide, nitride or boride, mostly measured as liquid drops and then raised by 28% (the median by which the solid metals' calculated surface energies exceed their liquids' measured surface tensions), were 1.3 J/m² too high on average, and their differences hardly beat predicting none (1.15 against 1.26 J/m²). The work functions of 41 faces, nearly all of elements, were 0.31 eV off, and 0.11 eV too low on average. Works between other compounds, and the distance, are unchecked. About a fifth of the library was added after this comparison: most of its magnets, ordered alloys and semimetals, every crystal of over 24 atoms, and those with Pr, Nd or a noble gas.", "properties": {"work of separation": {"bar": "missed, with an error in a change of 1.18 J/m², against a bar of 0.45 and 1.44 for predicting no change", "least_change_taken_as_resolved": "1.45 J/m²"}, "contact potential": {"bar": "missed, with an error in a change of 0.41 eV, against a bar of 0.30 and 0.82 for predicting no change", "least_change_taken_as_resolved": "0.45 eV"}}}, "known_limit": "Where our DFT code holds a lanthanide's 4f shell in the core, it uses pslibrary's PAW files with an added f projector. That projector was set by agreement with VASP, so a repeat in VASP isn't wholly independent.", "warnings": ["The 4f electrons of Tm are held in the core, as for a trivalent atom, by pslibrary's PAW files with an added f projector that was set by agreement with VASP.", "Nothing tests how far the two crystals would react in time, or whether this interface could be grown. Other faces, endings or oxygen contents can give very different values."], "substrate": {"formula": "Ta2Ni", "space_group": "I4/mcm", "lattice_lengths_A": [6.167, 6.167, 4.831], "face": "(211)", "cells_in_the_ending": 1, "outer_planes_before_relaxing": "TaNi, Ta₂ at 0.6 Å, TaNi at 1.1 Å, TaNi at 2.5 Å", "on_the_relaxed_bare_face": "each element's outermost atom lies at a depth of 0.0 Å for Ni and 0.3 Å for Ta", "bare_work_function_eV": 4.54}, "film": {"formula": "TmMg", "space_group": "Pm-3m", "lattice_lengths_A": [3.736, 3.736, 3.736], "face": "(100)", "cells_in_the_ending": 1, "outer_planes_before_relaxing": "Tm, Mg at 1.9 Å", "on_the_relaxed_bare_face": "each element's outermost atom lies at a depth of 0.0 Å for Tm and 1.7 Å for Mg", "note": "The lattice lengths are the unstrained crystal's, and the bare levels the strained film's.", "bare_work_function_eV": 3.14}, "fit": "8 cells of TmMg(100) on 3 of Ta₂Ni(211), with [01-2] along [11-3], in 115.1 Å² and 154 atoms; the film is strained by +3.6% and −0.6% in the plane and −1.7% along its normal", "values": {"work_of_separation_J_per_m2": 3.43, "shortest_distance_across_A": 2.61, "contact_potential_eV": -1.41}, "standard_errors": {"work_of_separation_J_per_m2": 0.09, "contact_potential_eV": 0.07, "shortest_distance_across_A": 0.05}, "definitions": {"work_of_separation_J_per_m2": "The energy to part the interface into two relaxed slabs, with the film still strained.", "shortest_distance_across_A": "The shortest distance between an atom of the substrate and one of the film.", "contact_potential_eV": "The film's work function less the substrate's, on the bare faces that join.", "standard_errors": "Rough allowances for tied endings, a field in a slab, charge in r²SCAN's bands or a semimetal's gap on the k-mesh. They aren't statistical, and leave out the method's own error."}, "search": ["the learned potential PET-MAD, with D3's dispersion, relaxed 48 placings of 6 pairs of endings, and has a work of separation of 3.42 J/m² for this one", "Ta₂Ni ends, before relaxing and in one cell of its face, in TaNi, Ta₂ at 0.6 Å, TaNi at 1.1 Å, TaNi at 2.5 Å", "TmMg ends, before relaxing and in one cell of its face, in Tm, Mg at 1.9 Å", "the potential has no spin, and was given Y in place of Tm"], "other_endings": ["in the same DFT with Ta₂Ni ending in Ni, TaNi at 1.3 Å, Ta₂ at 1.8 Å, TaNi at 2.3 Å, which ranks 0.01 J/m² behind: contact potential −1.26 eV and work of separation 3.62 J/m², with a bare work function of 4.40 eV for Ta₂Ni and Tm–Ni nearest across (its joined cell's furthest atom, of Ni, moved 2.69 Å; less sure, for a rearranged joined cell and a rearranged bare slab)", "in the same DFT with Ta₂Ni ending in Ta, Ta₂ at 0.4 Å, TaNi at 0.9 Å, TaNi at 2.3 Å, which ranks 0.42 J/m² behind: contact potential −1.14 eV and work of separation 3.21 J/m², with a bare work function of 4.28 eV for Ta₂Ni and Tm–Ni nearest across (its joined cell's furthest atom, of Tm, moved 1.01 Å)", "another pair of endings ties with the first, in this ranking or in the potential's alone, so its values could have come first"], "bonding": "shortest distance across 2.61 Å (Tm–Ni, the film's atom first); contacts within 1.17 times their covalent radii and 0.7 Å of both atoms' shortest: Tm–Ni 8.7 per nm² at 2.61–3.06 Å, Tm–Ta 17.4 per nm² at 2.88–3.53 Å", "structure": {"cell_A": [[3.512, 7.694, 0.0], [-11.443, 7.694, 0.0], [0.0, 0.0, 40.32]], "symbols": "Ni Ta Ta Ta Ta Ni Ni Ta Ta Ta Ta Ni Ni Ta Ta Ta Ta Ni Ni Ta Ta Ta Ta Ni Ni Ta Ta Ta Ta Ni Ni Ta Ta Ta Ta Ni Ni Ta Ta Ta Ta Ni Ni Ta Ta Ta Ta Ni Ni Ta Ta Ta Ta Ni Ni Ta Ta Ta Ta Ni Ni Ta Ta Ta Ta Ni Ni Ta Ta Ta Ta Ni Ni Ta Ta Ta Ta Ni Ni Ta Ta Ta Ta Ni Ni Ta Ta Ta Ta Ni Mg Tm Mg Tm Mg Tm Mg Tm Mg Tm Mg Tm Mg Tm Mg Tm Mg Tm Mg Tm Mg Tm Mg Tm Mg Tm Mg Tm Mg Tm Mg Tm Mg Tm Mg Tm Mg Tm Mg Tm Mg Tm Mg Tm Mg Tm Mg Tm Mg Tm Mg Tm Mg Tm Mg Tm Mg Tm Mg Tm Mg Tm Mg Tm", "substrate_atoms": 90, "positions_from_the_learned_potential_A": [[-2.28, 8.94, 7.2], [-4.82, 12.35, 7.57], [-7.53, 14.38, 7.85], [-4.83, 9.37, 7.9], [-2.4, 11.29, 8.23], [-8.57, 7.12, 8.23], [-6.15, 13.09, 9.56], [-2.27, 8.89, 9.74], [-4.83, 10.86, 10.12], [-7.19, 5.83, 10.19], [-4.82, 7.81, 10.51], [-2.34, 11.32, 10.75], [-3.52, 9.57, 11.94], [-6.07, 13.11, 12.14], [-7.19, 7.38, 12.47], [-6.02, 10.03, 12.58], [-3.65, 12.0, 12.9], [-4.72, 7.84, 13.11], [-7.36, 13.77, 14.25], [-3.43, 9.61, 14.53], [-6.01, 11.57, 14.83], [-8.38, 6.57, 14.96], [-5.99, 8.52, 15.34], [-3.56, 12.03, 15.49], [-4.65, 10.27, 16.81], [-7.28, 13.84, 16.68], [-3.43, 8.05, 17.16], [-2.14, 10.83, 17.25], [-4.91, 12.68, 17.54], [-5.87, 8.56, 18.09], [-7.27, 8.94, 7.2], [1.63, 4.66, 7.57], [-1.07, 6.68, 7.85], [-9.81, 9.37, 7.9], [-7.38, 11.29, 8.23], [1.4, 7.12, 8.23], [0.31, 5.39, 9.56], [-7.25, 8.89, 9.74], [-9.81, 10.86, 10.12], [-8.67, 13.53, 10.19], [-9.8, 7.81, 10.51], [-7.33, 11.32, 10.75], [-8.51, 9.57, 11.94], [0.39, 5.41, 12.14], [2.78, 7.38, 12.47], [0.43, 2.33, 12.58], [-8.64, 11.99, 12.88], [-9.69, 7.84, 13.11], [-0.9, 6.08, 14.3], [-8.41, 9.6, 14.55], [0.43, 3.87, 14.87], [1.57, 6.56, 14.94], [-10.96, 8.55, 15.29], [-8.55, 12.01, 15.46], [-9.64, 10.24, 16.87], [-0.82, 6.16, 16.83], [-8.46, 7.94, 17.4], [-7.16, 10.73, 17.18], [1.68, 4.98, 17.52], [-11.02, 8.52, 17.87], [-0.81, 1.24, 7.2], [-3.35, 4.66, 7.57], [-6.06, 6.68, 7.85], [0.16, 9.37, 7.9], [-0.93, 3.6, 8.23], [-3.58, 7.12, 8.23], [-4.68, 5.39, 9.56], [-0.8, 1.19, 9.74], [-3.35, 3.16, 10.12], [-2.21, 5.83, 10.19], [0.17, 7.81, 10.51], [-0.87, 3.63, 10.75], [-2.05, 1.88, 11.94], [-4.59, 5.41, 12.14], [-2.21, 7.38, 12.47], [-1.04, 10.03, 12.58], [-2.18, 4.3, 12.88], [0.27, 7.83, 13.12], [-5.9, 6.08, 14.3], [-1.96, 1.9, 14.55], [-4.57, 3.87, 14.84], [-3.41, 6.55, 14.91], [-1.0, 8.51, 15.33], [-2.08, 4.31, 15.45], [-3.19, 2.53, 16.82], [-5.84, 6.17, 16.84], [1.55, 7.94, 17.34], [-0.75, 3.18, 17.3], [-3.37, 5.02, 17.41], [-1.11, 8.51, 18.09], [2.24, 8.33, 33.12], [-7.27, 14.1, 31.17], [2.25, 8.33, 29.25], [-7.27, 14.1, 27.38], [2.24, 8.33, 25.54], [-7.3, 14.1, 23.72], [2.3, 8.26, 21.65], [-7.3, 13.95, 19.57], [-1.38, 4.48, 33.12], [0.54, 2.56, 31.17], [-1.38, 4.48, 29.25], [0.55, 2.56, 27.38], [-1.38, 4.48, 25.54], [0.57, 2.55, 23.6], [-1.46, 4.38, 21.75], [0.83, 2.61, 19.82], [-1.49, 8.33, 33.12], [0.43, 6.4, 31.17], [-1.49, 8.33, 29.25], [0.43, 6.4, 27.38], [-1.49, 8.33, 25.54], [0.37, 6.42, 23.6], [-1.48, 8.55, 21.69], [0.17, 6.33, 19.78], [-5.12, 4.48, 33.12], [-3.2, 2.56, 31.17], [-5.12, 4.48, 29.25], [-3.19, 2.56, 27.38], [-5.12, 4.48, 25.54], [-3.16, 2.52, 23.69], [-5.0, 4.34, 21.67], [-3.08, 2.52, 19.59], [-5.23, 8.33, 33.12], [-3.31, 6.4, 31.17], [-5.23, 8.33, 29.25], [-3.31, 6.4, 27.38], [-5.23, 8.33, 25.54], [-3.28, 6.42, 23.59], [-5.23, 8.36, 21.87], [-3.3, 6.68, 19.89], [-5.35, 12.17, 33.12], [-3.42, 10.25, 31.17], [-5.34, 12.17, 29.25], [-3.42, 10.25, 27.38], [-5.35, 12.17, 25.54], [-3.44, 10.29, 23.63], [-5.39, 12.28, 21.71], [-3.75, 10.25, 19.68], [-8.97, 8.33, 33.12], [-7.05, 6.4, 31.17], [-8.97, 8.33, 29.25], [-7.05, 6.4, 27.38], [-8.97, 8.33, 25.54], [-7.0, 6.37, 23.63], [-9.03, 8.11, 21.75], [-6.83, 6.38, 19.78], [-9.09, 12.17, 33.12], [-7.16, 10.25, 31.17], [-9.08, 12.17, 29.25], [-7.16, 10.25, 27.38], [-9.08, 12.17, 25.54], [-7.21, 10.26, 23.61], [-9.07, 12.33, 21.75], [-7.21, 10.07, 20.02]], "relaxed_positions_A": [[-2.28, 8.94, 7.2], [-4.82, 12.35, 7.57], [-7.53, 14.38, 7.85], [-4.83, 9.37, 7.9], [-2.4, 11.29, 8.23], [-8.57, 7.12, 8.23], [-6.15, 13.09, 9.56], [-2.27, 8.89, 9.74], [-4.83, 10.86, 10.12], [-7.19, 5.83, 10.19], [-4.82, 7.81, 10.51], [-2.34, 11.32, 10.75], [-3.52, 9.57, 11.94], [-6.07, 13.11, 12.14], [-7.19, 7.38, 12.47], [-6.02, 10.03, 12.58], [-3.63, 12.0, 12.91], [-4.71, 7.85, 13.14], [-7.35, 13.78, 14.26], [-3.42, 9.63, 14.56], [-5.98, 11.58, 14.85], [-8.36, 6.58, 15.0], [-5.98, 8.54, 15.37], [-3.52, 12.06, 15.52], [-4.62, 10.3, 16.84], [-7.22, 13.83, 16.7], [-3.38, 8.11, 17.24], [-2.1, 10.94, 17.36], [-4.89, 12.71, 17.59], [-5.82, 8.58, 18.14], [-7.27, 8.94, 7.2], [1.63, 4.66, 7.57], [-1.07, 6.68, 7.85], [-9.81, 9.37, 7.9], [-7.38, 11.29, 8.23], [1.4, 7.12, 8.23], [0.31, 5.39, 9.56], [-7.25, 8.89, 9.74], [-9.81, 10.86, 10.12], [-8.67, 13.53, 10.19], [-9.8, 7.81, 10.51], [-7.33, 11.32, 10.75], [-8.51, 9.57, 11.94], [0.39, 5.41, 12.14], [2.78, 7.38, 12.47], [0.43, 2.33, 12.58], [-8.62, 11.99, 12.9], [-9.69, 7.84, 13.14], [-0.88, 6.09, 14.31], [-8.39, 9.6, 14.56], [0.45, 3.88, 14.91], [1.6, 6.58, 14.98], [-10.95, 8.56, 15.33], [-8.53, 12.01, 15.47], [-9.63, 10.26, 16.89], [-0.77, 6.18, 16.85], [-8.45, 7.99, 17.46], [-7.13, 10.76, 17.21], [1.73, 4.99, 17.58], [-11.06, 8.59, 17.91], [-0.81, 1.24, 7.2], [-3.35, 4.66, 7.57], [-6.06, 6.68, 7.85], [0.16, 9.37, 7.9], [-0.93, 3.6, 8.23], [-3.58, 7.12, 8.23], [-4.68, 5.39, 9.56], [-0.8, 1.19, 9.74], [-3.35, 3.16, 10.12], [-2.21, 5.83, 10.19], [0.17, 7.81, 10.51], [-0.87, 3.63, 10.75], [-2.05, 1.88, 11.94], [-4.59, 5.41, 12.14], [-2.21, 7.38, 12.47], [-1.04, 10.03, 12.58], [-2.16, 4.31, 12.9], [0.28, 7.85, 13.14], [-5.88, 6.1, 14.32], [-1.95, 1.93, 14.55], [-4.55, 3.89, 14.87], [-3.38, 6.57, 14.94], [-0.98, 8.54, 15.38], [-2.05, 4.34, 15.47], [-3.16, 2.56, 16.85], [-5.8, 6.21, 16.87], [1.55, 8.0, 17.37], [-0.73, 3.33, 17.42], [-3.34, 5.07, 17.45], [-1.07, 8.57, 18.16], [2.27, 8.33, 32.85], [-7.25, 14.1, 30.89], [2.27, 8.33, 28.98], [-7.25, 14.1, 27.1], [2.27, 8.33, 25.27], [-7.28, 14.11, 23.53], [2.34, 8.29, 21.52], [-7.21, 14.01, 19.58], [-1.36, 4.48, 32.85], [0.57, 2.56, 30.89], [-1.36, 4.48, 28.98], [0.57, 2.56, 27.1], [-1.36, 4.48, 25.27], [0.59, 2.56, 23.42], [-1.41, 4.37, 21.65], [0.92, 2.63, 19.79], [-1.47, 8.33, 32.85], [0.45, 6.41, 30.89], [-1.47, 8.33, 28.98], [0.46, 6.4, 27.1], [-1.47, 8.33, 25.27], [0.39, 6.45, 23.42], [-1.48, 8.55, 21.54], [0.18, 6.31, 19.77], [-5.1, 4.48, 32.85], [-3.17, 2.56, 30.89], [-5.09, 4.48, 28.98], [-3.17, 2.56, 27.1], [-5.1, 4.48, 25.27], [-3.13, 2.51, 23.5], [-5.01, 4.33, 21.58], [-3.03, 2.55, 19.57], [-5.21, 8.33, 32.85], [-3.29, 6.41, 30.89], [-5.21, 8.33, 28.98], [-3.28, 6.4, 27.1], [-5.21, 8.33, 25.27], [-3.24, 6.4, 23.42], [-5.2, 8.34, 21.8], [-3.31, 6.62, 19.91], [-5.32, 12.18, 32.85], [-3.4, 10.25, 30.89], [-5.32, 12.18, 28.98], [-3.4, 10.25, 27.1], [-5.32, 12.18, 25.27], [-3.42, 10.3, 23.45], [-5.37, 12.27, 21.62], [-3.77, 10.27, 19.67], [-8.95, 8.33, 32.85], [-7.02, 6.41, 30.89], [-8.95, 8.33, 28.98], [-7.02, 6.4, 27.1], [-8.95, 8.33, 25.27], [-6.97, 6.34, 23.47], [-9.0, 8.14, 21.7], [-6.82, 6.4, 19.79], [-9.06, 12.18, 32.85], [-7.14, 10.25, 30.89], [-9.06, 12.18, 28.98], [-7.14, 10.25, 27.1], [-9.06, 12.18, 25.27], [-7.18, 10.27, 23.45], [-9.04, 12.33, 21.63], [-7.17, 10.03, 20.02]], "largest_force_eV_per_A": 0.047}, "run_times": ["structure search with the learned potential PET-MAD and D3 (154 atoms): 260 s on 16 vCPUs (AMD EPYC).", "r²SCAN+rVV10 relaxation of a slab in our DFT code, 7 runs (64 to 154 atoms): 52 to 812 s each on 16 vCPUs (AMD EPYC, Intel Xeon).", "r²SCAN+rVV10 single point of a slab in our DFT code, 3 runs (154 atoms): 275 to 388 s each on 60 vCPUs (Intel Xeon).", "r²SCAN+rVV10 single point of a slab in our DFT code, 4 runs (64 to 90 atoms): 55 to 443 s each on 16 vCPUs (AMD EPYC, Intel Xeon)."]}